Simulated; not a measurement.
{"formula": "MgPd3Au2", "space_group": "Cmmm", "property": "optical response and colour of a metal", "method": {"name": "r²SCAN", "program": "dft", "known_error": "In our tests on 21 metals, its reflectance near 633 nm missed the measured one by 4 percentage points in the median, but by 19 to 28 in copper, TiN and AuAl₂, and in an earlier test by 38 in VN."}, "notes": ["The spectrum is that of independent particles, without local fields or spin–orbit coupling. The free electrons' damping isn't calculated, but taken as 0.1 eV. The transitions between bands are smeared by 0.1 eV, and their lifetimes, which would smooth peaks and dips, are left out.", "A reflectance is a flat surface's at normal incidence, and the colour is that of its mirror reflection in daylight. They and ε are means over polarisations. The film is free-standing and has that mean ε, and the sunlight is AM1.5G. The sphere is far smaller than the wavelength, and a value for a range is a mean over photon energy.", "r²SCAN puts the filled d bands of Au too high, so any transitions from them begin too low, in a true metal by some tenths of an eV.", "The lowest plasmon is taken as the first energy at which ε₁ rises through zero with an ε₂ under 2, or under 5 if that zero is sharp."], "values": {"unscreened_plasma_energy_of_free_electrons_eV": 5.16, "least_unscreened_plasma_energy_over_polarisations_eV": 4.7, "polarisation_of_plasmon_and_onset": "along a", "lowest_plasmon_eV": null, "interband_onset_eV": null, "reflectance_percent": {"450 nm": 52, "550 nm": 56, "633 nm": 59, "650 nm": 59}, "permittivity_at_633_nm": {"ε1": -5.1, "ε2": 18}, "interband_ε2": {"0.5 eV": 51, "0.75 eV": 37, "1 eV": 33, "1.25 eV": 25, "1.5 eV": 21, "2 eV": 17, "3 eV": 12, "5 eV": 5.3}, "plasmonic_quality_−ε1/ε2_at_633_nm": 0.28, "colour_CIELAB": {"L*": 80, "a*": 1, "b*": 4, "C*": 4}, "sunlight_absorbed_by_an_opaque_piece_percent": 37, "daylight_through_a_10_nm_film_percent": 27, "width_of_hyperbolic_range_eV": 0.0, "absorption_of_a_small_sphere_in_water_um2_per_um3": {"400 to 700 nm": 19, "700 to 1350 nm": 5.5}, "mean_interband_ε2_from_800_to_2500_nm": 31}, "structure": {"cell": {"a": 4.074, "b": 12.241, "c": 3.83}, "sites": [["Mg", "2a", 0, 0, 0], ["Pd", "2c", 0.5, 0, 0.5], ["Pd", "4j", 0, 0.166, 0.5], ["Au", "4i", 0, 0.3365, 0]], "relaxed_in": "r²SCAN", "starting_structure": "a guess, made by putting other elements into another crystal's structure, and relaxing or resizing it with learned potentials"}, "ground_state": {"method": "r²SCAN", "program": "dft", "energy_above_hull_meV_per_atom": 0, "magnetic_order": "none"}, "notes_on_the_results": {"notes": ["The free electrons' plasma energy is 5.16 eV (5.4 along a, 4.7 along b and 5.3 along c). The plasmon is given for light polarised along a, where the crystal conducts best. That polarisation's ε₁ first rises through zero at 7.48 eV, but with an ε₂ of 3.2 that is too damped to count as a plasmon. With such a loss a zero counts only if its width is under a fifth of its energy, and this one's width is more than that energy. That polarisation has no plasmon up to 24 eV.", "For light polarised along a, the ε₂ of the transitions between bands is already over 1 at 0.3 eV, the lowest energy that is looked at, so no onset is given.", "At 633 nm, depending on the polarisation, it reflects 56% along a, 57% along b and 63% along c, a contrast of 7 points.", "The absorption of a small sphere of it in water has no strong, clear peak between 0.5 and 5 eV, but rises to 87 μm² per μm³ by 5 eV. The sphere's plasmon needs ε₁ near −3.5 and a small ε₂.", "From 7.19 eV to 7.47 eV, ε₁ is negative for one polarisation and positive for another, and that is the widest of several such stretches. But to count as hyperbolic it has to be larger in size than ε₂ in both, and no such range is 0.05 eV wide. Within that stretch it comes nearest at 7.29 eV, where ε is −0.10 + 3.3i along a, 0.11 + 3.3i along b and 0.09 + 2.9i along c."]}, "run_times": {"this_property": ["r²SCAN single point with independent-particle optics (6 atoms, 648 k-points, 45 empty bands, k·p interpolation between the k-points): 34 min on 4 vCPUs (AMD EPYC)."]}}